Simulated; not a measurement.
{"step": "Ti(C2H5)Cl3* + H* → TiCl3* + C2H6*", "face": "γ-TiAl(110)", "about": "Part of a network of reactions for the thermal atomic layer deposition of TiAl on itself. The slab was cut from the crystal at rev-vdW-DF2's lattice (a = 2.808, c = 4.064 Å), and is 8.4 Å thick, with its lowest 57% of atoms held and Al outermost. Its indices are those of the usual four-atom cell, whose a is √2 times that one. In rev-vdW-DF2 it had the lowest surface energy, by only 1 to 3%, of 8 endings of 5 low-index faces that aren't polar, each in its smallest cell, at chemical potentials midway between those of the film's equilibria with its two neighbouring solids. In rev-vdW-DF2's tests of this slab with Cl, CO and an adatom, a finer k-mesh than the energies' moved an energy of adsorption by up to 0.02 eV (1.3%), a wider cell (where the site was the same) by 0.02 eV (1.4%), and more held layers by 0.09 eV (6.0%), where the percentages are of those energies' mean size. The film is taken to be this form of the crystal, though it may grow in another, or be amorphous. The clean slab has no moment in rev-vdW-DF2, but r²SCAN+rVV10 has a magnetic state that is 5 meV an atom lower, which isn't used.", "method": "Plane-wave PAW DFT in our DFT code. rev-vdW-DF2 made the structures and vibrations, from starts that learned potentials proposed, and r²SCAN+rVV10, optB88-vdW and RPBE are single points on those structures. optB88-vdW is close kin to rev-vdW-DF2, so their agreement shows little, and RPBE has no dispersion, so it binds large fragments too weakly. A star marks what is adsorbed. Each fragment is alone in its cell on a clean face, where a film that grows is crowded and rough. Energies are electronic, with no zero-point energy unless they say so. The slab is Al48Ti36, with its lowest 48 atoms held, in a cell of 1.37 nm² by 27.5 Å, with a dipole correction. Its k-mesh is 2×2 shifted for structures and 3×3 for energies, which are extrapolated from a Gaussian smearing of 0.2 eV. Each energy had a search for lower electronic states. rev-vdW-DF2's also tested for a magnet, and the other methods have spin only where it found one. Wavenumbers are with the slab held still, so by the reduced mass the stretch of a bond to one of its atoms is too low, by up to about half where that atom is much the lighter. Reactants and products are each at their lowest found, and apart, from runs that aren't among those timed here. Atoms count as bonded within 1.22 times the sum of their covalent radii plus 0.1 Å, and hollows of different stacking aren't told apart.", "search": "The learned potential PET-MAD began 18 scans and 40 guesses with the bonds half made, and refined the lowest, which it also tried at 24 other places. Another learned potential climbed from 32 copies of the lowest tops. DFT tried 4 of the lowest paths, and a lower one may exist. Moves between sites and conformers are taken to be faster than the step. One calculator jumped between all these structures, which is the likely cause of any warning on its trajectory's energy.", "known_errors": ["Against 15 barriers of small molecules on Ru, Rh, Ir and NiAl, derived from measurements (three are those of functionals that match molecular beams, one of them RPBE), the mean absolute error was 0.41 eV (46% of the mean size) in rev-vdW-DF2, 0.50 (55%) in r²SCAN+rVV10, 0.35 (39%) in optB88-vdW and 0.16 (18%) in RPBE. On average rev-vdW-DF2 put the 7 from the gas 0.56 eV (77%) too low, the 5 splittings on the surface 0.29 eV (31%) too low and the 3 recombinations 0.28 eV (22%) too high. In rev-vdW-DF2, 29 differences between them of over 0.2 eV (0.87 on average) were 58% off, and 86% had the right sign. So rev-vdW-DF2 missed our pass mark (0.2 eV and 25%, with differences under 50% off and 85% right in sign). RPBE met it. Trends between faces are barely tested. No measured case had a halogen, a precursor or a large ligand, or was on Mo or a silicide.", "In all 26 whole reactions that were checked against tabulated enthalpies (of metal halides, carbonyls and RuO₄), all four methods put the way from the gaseous precursor to the film too far uphill, by a mean 1.6 to 1.9 eV a molecule (47% to 57% of the mean size). Their spread doesn't show this error, and how it's shared among the steps is unknown.", "A random 162 steps were searched again on PET-MAD alone, about three times as hard and from another seed. In rev-vdW-DF2 its top was over 0.1 eV lower (about 14% of a typical barrier) in 24, and that much higher in 11. Only 10 of the lower ones were converged saddles that lead to the products, and those were at most 0.5 eV lower.", "As a test of the program alone, VASP made r²SCAN+rVV10 single points on the same structures for 1099 steps of smaller fragments without spin. Its barriers differed from our DFT code's by a mean 0.004 eV (0.6% of their mean size), and by at most 0.03."], "outcome": "The top is a saddle that was converged on DFT's forces, with a negative curvature along its mode. DFT relaxations from its two sides gave the structures before and after it. Those could stop at 0.05 eV/Å, so either may be a shelf and no true minimum.", "top_above_the_reactants_eV": {"rev-vdW-DF2": 1.33, "r²SCAN+rVV10": 1.4, "optB88-vdW": 1.31, "RPBE": 1.12, "range": "0.28 eV, 22% of their mean size (0.09 eV without RPBE)"}, "reaction_energy_eV": {"rev-vdW-DF2": 0.24, "r²SCAN+rVV10": 0.34, "optB88-vdW": 0.22, "RPBE": -0.36, "range": "0.70 eV, 241% of their mean size (0.12 eV without RPBE)", "signs": "differ, but only by RPBE's"}, "rates": {"about": "By transition-state theory, at kT/h over the highest in free energy of the top and the two sides, with no tunnelling, diffusion or count of equivalent paths. Where two fragments meet, a constant is per site, and is to be multiplied by both coverages. The adsorbate's atoms vibrate harmonically on a rigid slab, with imaginary modes and those under 50 cm⁻¹ raised to that, which understates the entropy of what is loosely bound.", "°C": [200, 300, 400], "forward": {"rev-vdW-DF2_zero_point_change_to_the_top_eV": -0.04, "rev-vdW-DF2_prefactor_over_the_top_at_300_°C_per_s": "2.7e+13", "log10_rate_constant_per_s": {"rev-vdW-DF2": [-0.4, 2.0, 3.8], "r²SCAN+rVV10": [-1.2, 1.4, 3.3], "optB88-vdW": [-0.2, 2.2, 3.9], "RPBE": [1.8, 3.9, 5.4], "range": [3.0, 2.5, 2.1], "range_without_RPBE": [1.0, 0.8, 0.6]}}, "backward": {"rev-vdW-DF2_zero_point_change_to_the_top_eV": -0.14, "rev-vdW-DF2_prefactor_over_the_top_at_300_°C_per_s": "1.5e+10", "log10_rate_constant_per_s": {"rev-vdW-DF2": [0.0, 1.8, 3.0], "r²SCAN+rVV10": [0.3, 2.0, 3.2], "optB88-vdW": [0.0, 1.8, 3.0], "RPBE": [-4.1, -1.6, 0.1], "range": [4.4, 3.6, 3.1], "range_without_RPBE": [0.3, 0.2, 0.2]}}}, "in_rev-vdW-DF2": {"apart": {"Ti(C2H5)Cl3*": "Ti to 4 Al and 1 Ti; C to 1 Al; Cl to 1 Al (×3)", "H*": "H to 1 Al and 2 Ti", "TiCl3*": "Ti to 4 Al and 1 Ti; Cl to 1 Al (×3)", "C2H6*": "no bond to the slab"}, "along_the_path": {"before": {"eV_against_the_top_on_the_structures_mesh": -0.13, "parting_Ti1–C2_Å": 2.17, "forming_C2–H12_Å": 2.12, "bonded": "Ti to 4 Al and 1 Ti; Cl to 1 Al (×3); H to 1 Al"}, "top": {"eV_against_the_top_on_the_structures_mesh": 0.0, "parting_Ti1–C2_Å": 2.31, "forming_C2–H12_Å": 1.64, "bonded": "Ti to 4 Al and 1 Ti; Cl to 1 Al (×3); H to 1 Al"}, "after": {"eV_against_the_top_on_the_structures_mesh": -1.11, "parting_Ti1–C2_Å": 4.15, "forming_C2–H12_Å": 1.1, "bonded": "Ti to 4 Al and 1 Ti; Cl to 1 Al (×3)"}}, "at_the_top": {"bonds_to_the_slab_Å": {"Ti1–Al(s)": [2.76, 3.0, 3.0, 3.18], "Ti1–Ti(s)": [2.97], "Cl9–Al(s)": [2.33], "Cl10–Al(s)": [2.32], "Cl11–Al(s)": [2.33], "H12–Al(s)": [1.83]}, "own_bonds_Å": {"Ti1–C2": 2.31, "C2–C5": 1.51, "Ti1–Cl9": 2.54, "Ti1–Cl10": 2.47, "Ti1–Cl11": 2.47, "Ti1–H12": 1.8}, "bader_charge_e": -1.67, "bader_charges_e": {"Ti1": 1.36, "C2": -0.23, "C5": 0.03, "Cl9": -0.79, "Cl10": -0.77, "Cl11": -0.77}, "work_function_eV": {"clean": 4.29, "with_it": 4.5}, "d_band_centre_of_the_bonded_atoms_when_clean_eV": 1.13, "largest_move_of_a_slab_atom_Å": 0.17, "wavenumbers_cm-1": "607i 46 65 72 94 123 135 146 156 161 164 196 201 219 238 265 290 338 373 609 765 878 959 1011 1115 1200 1353 1395 1427 1435 1513 2879 2901 2957 3003 3021", "structure_Å": "Ti1 0.00 0.00 1.72; C2 -1.01 -1.17 3.43; H3 -1.96 -0.70 3.71; H4 -0.21 -0.72 4.06; C5 -1.06 -2.68 3.56; H6 -1.86 -3.10 2.93; H7 -0.12 -3.16 3.28; H8 -1.29 -2.97 4.60; Cl9 1.65 1.79 2.43; Cl10 -1.64 1.71 2.42; Cl11 1.87 -1.47 2.37; H12 -1.43 -1.08 1.85; Ti(s) 0.20 0.27 -1.24; Al(s) 2.25 -1.13 0.10; Al(s) -1.92 -1.13 0.08; Al(s) 2.21 1.70 0.17; Al(s) -1.90 1.68 0.12"}}, "doubts": ["Some of these results are doubtful; see the notes after them."], "notes_on_the_results": {"doubts": ["TiCl3* has a moment, but r²SCAN+rVV10 would make the whole slab a magnet. So that method ran without spin, and its energy includes rev-vdW-DF2's change with spin, of -0.01 eV.", "TiCl3* has a moment in RPBE that differs from rev-vdW-DF2's by over 2 μB, so that energy may include the slab's own magnetism."]}, "run_times": ["a search for a fragment's poses with the learned potential PET-MAD (95 atoms): 429 s on 16 vCPUs (AMD EPYC).", "a search for a step's saddles with the learned potential PET-MAD (96 atoms): 1,218 s on 16 vCPUs (AMD EPYC).", "rev-vdW-DF2 search for a saddle and its ends in our DFT code, with the learned potential PET-MAD choosing the steps, 2 runs (96 atoms): 477 to 793 s each on 16 vCPUs (AMD EPYC).", "rev-vdW-DF2 relaxation of a slab in our DFT code (84 atoms): 24 s on 16 vCPUs (AMD EPYC).", "rev-vdW-DF2 single point on a slab in our DFT code, with a search for lower electronic states, 3 runs (84 to 96 atoms): 22 to 368 s each on 16 vCPUs (AMD EPYC).", "r²SCAN+rVV10 single point on a slab in our DFT code, with a search for lower electronic states, 2 runs (84 to 96 atoms): 122 to 158 s each on 16 vCPUs (AMD EPYC).", "optB88-vdW single point on a slab in our DFT code, with a search for lower electronic states, 2 runs (84 to 96 atoms): 37 to 79 s each on 16 vCPUs (AMD EPYC).", "RPBE single point on a slab in our DFT code, with a search for lower electronic states, 2 runs (84 to 96 atoms): 27 to 41 s each on 16 vCPUs (AMD EPYC).", "searches for saddles and their ends with a learned potential, and not DFT (96 atoms): 28 s on one shared H100.", "rev-vdW-DF2 force constants of an adsorbate by finite differences in our DFT code, 2 runs (96 atoms): 413 to 506 s each on 16 vCPUs (AMD EPYC)."]}